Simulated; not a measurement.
{"formula": "AgInO2", "space_group": "P6_3/mmc", "property": "quasiparticle band gap", "method": {"name": "G₀W₀ from r²SCAN with the DFT code's correction for the incomplete basis, without phonons or spin–orbit coupling, but for the values that name the coupling", "program": "The DFT code, with the basis correction from", "known_error": "In our tests on 29 compounds of Ag, G₀W₀ from r²SCAN with the basis correction and the self-energy's diagonal alone missed 16 measured band gaps by 0.2 eV on average (by 7% in the median) and by 0.4 at worst, and was too wide in 4 and too narrow in 12. It lay from 0.27 eV below to 0.70 eV above the 13 measured optical gaps, which excitons can lower, and differed from them by 9% in the median. Spin–orbit coupling was included in those tests."}, "notes": ["For the gap with spin–orbit coupling, each band edge is moved as the coupling moves it in r²SCAN.", "Excitons absorb light below this gap: by some tens of meV in a covalent semiconductor, by up to several tenths of an eV in an oxide, and by 1 to 4 eV where molecular ions or separate groups, such as NO₂⁻ or VO₄³⁻, hold them."], "caution": "Some of these results are doubtful; see the notes after them.", "values": {"band_gap_eV": 2.01, "gap_type": "indirect", "valence_top_at": "H", "conduction_bottom_at": "Γ", "least_direct_gap_eV": 2.74, "least_direct_gap_at": "Γ", "numerical_error_eV": 0.26, "quasiparticle_weight_at_valence_top": 0.75, "quasiparticle_weight_at_conduction_bottom": 0.81, "gap_between_the_same_states_in_r²SCAN_eV": 0.77, "gap_between_the_same_states_with_bare_exchange_eV": 8.5, "band_gap_with_spin_orbit_eV": 2.0, "least_direct_gap_with_spin_orbit_eV": 2.71}, "measured": ["Measured on AgInO2 (R-3m): band gap 2.0 eV.", "Measured on AgInO2 (3-layer polytype, R-3m): band gap 2.05 eV (powder, diffuse reflectance).", "Measured on AgInO2 (R-3m): optical gap 2.1 eV (from a Tauc plot, at an unstated temperature, by diffuse reflectance, on a powder).", "Measured on AgInO2 (3-layer polytype, R-3m): smallest direct gap 3.0 eV (powder, diffuse reflectance)."], "structure": {"cell": {"a": 3.284, "c": 12.636}, "sites": [["Ag", "2c", "1/3", "2/3", 0.25], ["In", "2a", 0, 0, 0], ["O", "4f", "1/3", "2/3", 0.0851]], "relaxed_in": "r²SCAN", "starting_structure": "a calculated one from the Open Quantum Materials Database"}, "ground_state": {"method": "r²SCAN", "program": "dft", "energy_above_hull_meV_per_atom": 0, "band_gap_eV": 0.75, "magnetic_order": "none"}, "notes_on_the_results": {"notes": ["In r²SCAN the valence-band top is at M, where G₀W₀'s band is too near its own top to tell which is higher.", "On 192 k-points, with the screening and the empty bands cut off at 100 eV, G₀W₀'s gap is an unconverged 1.62 eV between the final edge states. Extrapolating the mesh, from 128 and 192 points, changes that by 0.00 eV. The DFT code's own correction for the incomplete basis, taken from two further runs on that finer mesh, one without it and one with it and with the program's own choice of bands and screening cutoff, changes it by +0.40 eV. An edge lies between the mesh's points, where the correction is interpolated. The numerical error is about ±0.26 eV, mostly from the basis. The basis's share of that error isn't measured for this crystal, but is taken as 40% of the correction, and at least 0.25 eV.", "G₀W₀ more than doubles r²SCAN's gap, so it depends more than usual on that start. In our tests on 14 such crystals (with an extrapolated basis), a start from HSE06 gave 0.1 to 1.3 eV more, with a median of 0.45.", "The compact d levels of Ag converge very slowly with the basis in GW, so where they form a band edge, the gap rests on the DFT code's correction for that basis, and may be off by a few tenths of an eV.", "Spin–orbit coupling changes r²SCAN's gap by under 0.02 eV.", "As is usual, this G₀W₀ takes only the self-energy's diagonal, and linearises the quasiparticle equation. The weights Z are from the runs without the basis correction.", "The DFT code gives the quasiparticle levels and their correction for the basis, and our own scripts extrapolate them in k-points and interpolate them onto a denser mesh of k-points."]}, "run_times": {"this_property": ["G₀W₀@r²SCAN quasiparticle energies with their ground state, 2 runs (8 atoms, 312 bands, 100 eV screening cutoff): 20 s (128 k-points) and 22 s (192 k-points) on 16 vCPUs (Intel Xeon).", "r²SCAN single point with band energies, 2 runs (8 atoms, 300 k-points): 7 s (bands at 18 k-points) and 8 s (bands at 2 k-points) on 4 vCPUs (Intel Xeon).", "G₀W₀@r²SCAN quasiparticle energies without the basis correction, with their ground state (8 atoms, 192 k-points, 312 bands, 100 eV screening cutoff): 4.2 min on 4 vCPUs (Intel Xeon).", "G₀W₀@r²SCAN quasiparticle energies with the basis correction, with their ground state (8 atoms, 192 k-points, 214 bands, 100 eV screening cutoff): 3.7 min on 4 vCPUs (Intel Xeon).", "r²SCAN+SOC single point with band energies (8 atoms, 192 k-points, with a search for the band edges over many further k-points): 11 s on 16 vCPUs (Intel Xeon).", "Together these used 47 vCPU-minutes."]}}